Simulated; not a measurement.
{"fragment": "AlH(CH3CH(CH3)O)", "formula": "AlC3H8O", "face": "Al₃Ti(110)", "about": "Part of a network of reactions for the thermal atomic layer deposition of Al3Ti on itself. The slab was cut from the crystal at rev-vdW-DF2's lattice (a = 3.833, c = 8.610 Å), and is 8.1 Å thick, with its lowest 57% of atoms held and Al outermost. In rev-vdW-DF2 it had the lowest surface energy of 23 endings of 9 low-index faces that aren't polar, each in its smallest cell, at chemical potentials midway between those of the film's equilibria with its two neighbouring solids. In rev-vdW-DF2's tests of this slab with Cl, CO and an adatom, a finer k-mesh than the energies' moved an energy of adsorption by up to 0.03 eV (1.9%), a wider cell (where the site was the same) by 0.007 eV (0.5%), and more held layers by 0.07 eV (4.5%), where the percentages are of those energies' mean size.", "method": "Plane-wave PAW DFT. rev-vdW-DF2 made the structures and vibrations, from starts that learned potentials proposed, and r²SCAN+rVV10, optB88-vdW and RPBE are single points on those structures. optB88-vdW is close kin to rev-vdW-DF2, so their agreement shows little, and RPBE has no dispersion, so it binds large fragments too weakly. A star marks what is adsorbed. Each fragment is alone in its cell on a clean face, where a film that grows is crowded and rough. Energies are electronic, with no zero-point energy unless they say so. The slab is Al66Ti18, with its lowest 48 atoms held, in a cell of 1.40 nm² by 27.5 Å, with a dipole correction. Its k-mesh is 2×2 shifted for structures and 3×3 shifted for energies, which are extrapolated from a Gaussian smearing of 0.2 eV. Each energy had a search for lower electronic states. rev-vdW-DF2's also tested for a magnet, and the other methods have spin only where it found one. Free molecules and solids were relaxed in rev-vdW-DF2 too, in cells and meshes of their own, and each method has one cutoff for them and the slab. Atoms count as bonded within 1.22 times the sum of their covalent radii plus 0.1 Å, and hollows of different stacking aren't told apart. Wavenumbers are with the slab held still, so by the reduced mass the stretch of a bond to one of its atoms is too low, by up to about half where that atom is much the lighter.", "search": "The learned potential PET-MAD relaxed 112 starts, which were made by docking it at random sites. It then tried 96 changes to the lowest. Another learned potential relaxed 144 more starts. DFT relaxed 5 of the proposed structures.", "known_errors": ["Against 9 binding energies of H, O and small molecules on Ru, Rh and Ir, derived from measurements, the mean absolute error was 0.33 eV (29% of the mean size) in rev-vdW-DF2, 0.49 (43%) in r²SCAN+rVV10, 0.33 (29%) in optB88-vdW and 0.29 (25%) in RPBE. In rev-vdW-DF2, all of them were too strong. RPBE's error is mostly that of NH₃ and two alkanes, which it binds too weakly or not at all. In rev-vdW-DF2, 7 differences between them of over 0.2 eV (0.61 on average) were 25% off, and 100% had the right sign. So rev-vdW-DF2 missed our pass mark (0.2 eV and 25%, with differences under 50% off and 85% right in sign). Trends between faces are barely tested. No measured case had a halogen, a precursor or a large ligand, or was on Mo or a compound.", "In all 26 whole reactions that were checked against tabulated enthalpies (of metal halides, carbonyls and RuO₄), all four methods put the way from the gaseous precursor to the film too far uphill, by a mean 1.6 to 1.9 eV a molecule (47% to 57% of the mean size). Their spread doesn't show this error, and how it's shared among the steps is unknown.", "A random 75 early fragments were searched again, about three times as hard and from another seed. In rev-vdW-DF2 that found a state over 0.1 eV lower (3% of a mean formation energy) in 6 of them, by at most 0.8 eV. The larger ones among them had had about 50 to 65 starts on PET-MAD, where later ones have 112."], "first_starts_that_became_something_else_on_PET-MAD": {"Al(CH3CH(CH3)O)* + H*": 17, "Al* + CH3CH(CH3)O* + H*": 1}, "formation_energy_eV": {"reaction": "Al(solid) + 3 CH4(g) + H2O(g) → AlH(CH3CH(CH3)O)* + 3 H2(g)", "rev-vdW-DF2": 0.0, "r²SCAN+rVV10": 0.15, "optB88-vdW": -0.22, "RPBE": 1.26, "range": "1.48 eV, 363% of their mean size (0.37 eV without RPBE)", "signs": "differ"}, "in_rev-vdW-DF2": {"bonded": "Al to 4 Al and 1 Ti; O to 1 Al", "bonds_to_the_slab_Å": {"Al1–Ti(s)": [2.69], "Al1–Al(s)": [2.82, 2.85, 3.01, 3.08], "O12–Al(s)": [1.88]}, "own_bonds_Å": {"C2–C6": 1.52, "C6–C8": 1.52, "Al1–O12": 1.87, "C6–O12": 1.46, "Al1–H13": 1.6}, "bader_charge_e": -0.53, "bader_charges_e": {"Al1": 1.14, "C2": 0.03, "C6": 0.45, "C8": 0.02, "O12": -1.46}, "work_function_eV": {"clean": 4.3, "with_it": 3.98}, "d_band_centre_of_the_bonded_atoms_when_clean_eV": 1.23, "largest_move_of_a_slab_atom_Å": 0.15, "poses_and_their_eV_above_it_on_the_structures_mesh": [["Al to 4 Al and 1 Ti; O to 1 Al", 0.0], ["Al to 4 Al and 1 Ti; O to 1 Al", 0.02]], "structure_Å": "Al1 0.00 0.00 1.41; C2 1.02 -2.28 4.10; H3 1.58 -2.57 5.00; H4 0.52 -3.17 3.69; H5 0.25 -1.55 4.39; C6 1.96 -1.68 3.06; H7 2.70 -2.44 2.76; C8 2.68 -0.43 3.54; H9 3.31 -0.66 4.41; H10 3.33 -0.03 2.74; H11 1.95 0.35 3.83; O12 1.20 -1.37 1.85; H13 -0.64 0.52 2.79; Ti(s) -0.01 0.15 -1.28; Al(s) 1.37 2.28 0.00; Al(s) -1.39 -2.00 -0.06; Al(s) -1.39 2.33 -0.04; Al(s) 1.45 -2.05 0.12"}, "run_times": ["a search for a fragment's poses with the learned potential PET-MAD (97 atoms): 600 s on 16 vCPUs (AMD EPYC).", "relaxations with a learned potential, and not DFT (97 atoms): 32 s on one shared H100.", "rev-vdW-DF2 relaxation of a slab, 6 runs (84 to 97 atoms): 22 to 734 s each on 16 vCPUs (AMD EPYC, Intel Xeon).", "rev-vdW-DF2 single point on a slab, with a search for lower electronic states, 3 runs (84 to 97 atoms): 15 to 220 s each on 16 vCPUs (AMD EPYC).", "r²SCAN+rVV10 single point on a slab, with a search for lower electronic states, 2 runs (84 to 97 atoms): 85 to 314 s each on 16 vCPUs (AMD EPYC, Intel Xeon).", "optB88-vdW single point on a slab, with a search for lower electronic states, 2 runs (84 to 97 atoms): 29 to 49 s each on 16 vCPUs (AMD EPYC).", "RPBE single point on a slab, with a search for lower electronic states, 2 runs (84 to 97 atoms): 21 to 101 s each on 16 vCPUs (AMD EPYC, Intel Xeon).", "rev-vdW-DF2 force constants of an adsorbate by finite differences in the DFT code, 3 runs (97 atoms): 385 to 1,331 s each on 16 vCPUs (AMD EPYC, Intel Xeon)."]}